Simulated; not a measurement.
{"step": "a step that breaks O156–Al189, O162–Si258, O198–Al246 and Si238–H276 and forms O158–H276, Al223–O233 and Si238–Si258, which the search gave in place of Si–H–Si → Si–Si + H on a nearby anion, in a cell of charge +1", "site": "a vacancy of O", "place": "2.4 Å into the amorphous Al₂SiO₅ from interface 1, the Ga face, (0001), of GaN under Al₂SiO₅", "stack": "Al₂SiO₅ on GaN(0001)", "model": "The clean cell has 275 atoms and is 11.5 × 11.5 Å in the plane. It repeats 13 Å of GaN and 11 Å of amorphous Al₂SiO₅, with no vacuum. The cell is a periodic stack of 13 Å of GaN(0001), at its own r²SCAN lattice in the plane, and 11 Å of amorphous Al₂SiO₅, of about 2.8 g/cm³. The channel's two faces have 14 Ga–O, 7 N–Al, 5 N–Si, 3 N–H and 1 Ga–H bonds. The film has just enough oxygen to close every shell. The learned potentials NEP89 and PET-MAD melted the film and cooled it over about 110 ps, with restraints that kept the faces' chosen bonds, the layers and a small dipole, and kept it from crystallising. It was chosen from several such quenches for a clean gap and a weak field in the channel, in r²SCAN. r²SCAN made and undid 12 defects in it, to let it settle, and relaxed its atoms and its period. A real interface has many local structures, and this is only one model.", "method": "Plane-wave PAW DFT in our DFT code, with waves that fade out about a cutoff of 510 eV and end at 561, the one k-point (¼, ¼, ¼) and 0.01 eV of Gaussian smearing. A model of springs sketched routes for this step, with its possible partners and the sides from which they meet. PET-MAD and another learned potential followed those, and proposed 5 routes. The meta-GGA r²SCAN took a single point at each one's top, and relaxed the ends of each, with all atoms free in a fixed lattice. It ran a climbing-image nudged elastic band of five inner images on 2 of them, and the one with about the lowest top is given, with a preference for the named bonds and for low ends. The screened hybrid HSE06 then relaxed that route's ends and band again. The values in the double range-separated hybrid HISS are single points on HSE06's structures. A charge's periodic images are removed by this study's own solution of Komsa and Pasquarello's model for layered dielectrics. A band edge is the bulk's in the same functional, lined up by the potential in its layer. Every functional's start, top and end were solved with a search for lower electronic states. This is one step at one site of one model, and another mechanism can be lower. The energies have no vibrations, tunnelling or temperature.", "known_errors": "Against 10 measured activation energies of H₂'s reaction with dangling bonds and of the H's loss, with zero-point terms, HSE06 was 0.35 eV off on average (16% of their size). That missed our marks, but beat predicting no change between like cases. The others' mean misses were: HISS 0.36 eV (17%), r²SCAN 0.39 eV (18%). At the Si and Ge of a channel, its barriers counted from H₂ in the gas were on average 0.33 eV too low (21%), and its energies to free an H atom 0.48 eV too high (18%). Some of the measured barriers count from H₂ dissolved in the oxide, which could move that first error by 0.1 eV (6%) either way. Those are all in Si, SiGe, SiC or SiO₂, and no other material's, passivant's or step's energy was checked. In 162 cases drawn at random, a wider search from another seed found a top over 0.1 eV lower in r²SCAN for 11, by up to 1.05 eV (65% of its barrier). In 124 cases, VASP's r²SCAN barrier on the same structures differed by 0.01 eV on average (0.9%).", "notes": ["The path was begun for the named step, so a more direct one between these ends can be much lower.", "In HSE06 and r²SCAN the step between the relaxed ends differs from its name, as O162–Si258 also breaks and Si258–H276 is parted at both ends.", "In HSE06 and r²SCAN H276 starts on Si238 alone, and not midway in a bond.", "In r²SCAN another route's end, with the products placed otherwise, lies 0.22 eV under this one's, so the barrier from there is that much higher."], "conventions": "The reaction energy is the end's less the start's. Each is this route's own local minimum, with the reactants or the products side by side, and their lowest form can lie well under it. Atoms keep their numbers in the clean stack, but for added ones and the site's own H, which follow those, and z runs across the layers. Each near atom is given in one periodic image, so a bond may cross the cell's edge. An IAO charge is an atom's charge in our DFT code's intrinsic atomic orbitals. This thin cell's gap is wider than the bulk's, so it can hold a carrier on atoms that it would leave in a thick layer.", "bonds_in_HSE06": {"broken": ["O156–Al189", "O162–Si258", "O198–Al246", "Si238–H276"], "formed": ["O158–H276", "Al223–O233", "Si238–Si258"]}, "barrier_eV": {"HSE06": 2.83, "HISS": 3.13, "r²SCAN": 2.78}, "reverse_barrier_eV": {"HSE06": 1.89, "HISS": 2.04, "r²SCAN": 1.79}, "reaction_energy_eV": {"HSE06": 0.94, "HISS": 1.09, "r²SCAN": 0.99}, "agreement_of_the_functionals": {"spread_of_the_barrier": "0.35 eV, or 12% of HSE06's barrier", "all_give_the_reaction_energy_one_sign": true}, "paths": {"HSE06": {"distance_along_it_angstrom": [0.0, 0.86, 1.89, 2.85, 3.82, 5.02, 6.27], "uncorrected_energy_eV": [0.0, 0.03, 0.47, 0.85, 2.83, 1.41, 0.94], "lengths_angstrom": {"O156–Al189": [2.09, 2.06, 2.01, 2.09, 2.14, 2.39, 2.62], "O158–H276": [2.64, 2.42, 2.45, 2.14, 1.23, 1.0, 1.04], "O162–Si258": [1.8, 1.79, 2.71, 3.13, 3.37, 3.66, 3.73], "O198–Al246": [2.23, 2.87, 2.94, 3.21, 3.21, 3.19, 3.18], "Al223–O233": [2.67, 2.58, 2.29, 2.19, 2.18, 2.17, 2.17], "Si238–Si258": [3.93, 3.86, 3.57, 3.25, 2.86, 2.44, 2.4], "Si238–H276": [1.45, 1.44, 1.45, 1.49, 1.81, 2.35, 3.02], "Si258–H276": [3.25, 2.95, 2.53, 1.94, 1.71, 2.12, 2.23]}}, "r²SCAN": {"distance_along_it_angstrom": [0.0, 1.19, 2.33, 3.64, 4.48, 5.27, 6.2], "uncorrected_energy_eV": [0.0, 0.38, 0.57, 2.78, 1.67, 1.4, 0.99], "lengths_angstrom": {"O156–Al189": [2.1, 2.03, 2.06, 2.16, 2.26, 2.43, 2.62], "O158–H276": [2.63, 2.57, 2.33, 1.23, 1.0, 0.98, 1.07], "O162–Si258": [1.82, 2.72, 3.06, 3.38, 3.6, 3.68, 3.73], "O198–Al246": [2.19, 2.34, 3.16, 3.22, 3.22, 3.19, 3.2], "Al223–O233": [2.63, 2.23, 2.16, 2.13, 2.13, 2.13, 2.12], "Si238–Si258": [3.9, 3.61, 3.3, 2.83, 2.51, 2.43, 2.4], "Si238–H276": [1.45, 1.45, 1.48, 1.82, 2.21, 2.53, 3.02], "Si258–H276": [3.25, 2.75, 2.08, 1.7, 2.09, 2.15, 2.25]}}}, "hydrogen's_vibrations_in_r²SCAN": {"moving_atoms_with_all_others_held": ["H276"], "harmonic_modes_per_cm": {"start": [741, 888, 2369], "top": ["1266i", 829, 1805], "end": [989, 1438, 1889]}, "zero_point_energy_to_add_eV": {"barrier": {"H": -0.085, "D": -0.06}, "reverse_barrier": {"H": -0.104, "D": -0.074}, "reaction_energy": {"H": 0.02, "D": 0.014}}}, "rates": {"about": "Estimates as (kT/h) exp(−barrier/kT), with any zero-point term above, and with no entropy or tunnelling. They are for atoms that already lie as at that end, so the supply of a reactant isn't in them. A barrier under 0.15 eV has none, nor has a path with no top between its ends, or an end that is held or that lies over a dip. The isotope ratio is from the harmonic partition functions of the modes above. An error of 0.1 eV is a factor of 18 at 125 °C, and of 6 at 400 °C.", "forward at 125 °C": {"log10_per_second": {"HSE06": -21.8, "HISS": -25.6, "r²SCAN": -21.2}, "spread_in_decades": 4.4, "rate_over_that_with_D_for_every_moving_H": 2.2}, "forward at 400 °C": {"log10_per_second": {"HSE06": -7.4, "HISS": -9.7, "r²SCAN": -7.0}, "spread_in_decades": 2.7, "rate_over_that_with_D_for_every_moving_H": 1.7}, "reverse at 125 °C": {"log10_per_second": {"HSE06": -9.7, "HISS": -11.6, "r²SCAN": -8.4}, "spread_in_decades": 3.2, "rate_over_that_with_D_for_every_moving_H": 2.4}, "reverse at 400 °C": {"log10_per_second": {"HSE06": -0.2, "HISS": -1.3, "r²SCAN": 0.5}, "spread_in_decades": 1.8, "rate_over_that_with_D_for_every_moving_H": 1.8}}, "electrons_in_HSE06": {"gap of GaN, eV": 3.21, "start": {"iao_charges": {"H276": -0.14, "Si238": 1.53, "Si258": 1.76, "O158": -0.86}}, "top": {"iao_charges": {"H276": 0.2, "Si238": 1.33, "Si258": 1.61, "O158": -0.78}, "localised orbitals over the valence edge of GaN": [{"eV": -0.06, "spin": "both", "filling": 1.0, "largest_shares": {"H276": 0.19, "Si238": 0.17, "O158": 0.17, "O154": 0.1}}]}, "end": {"iao_charges": {"H276": 0.38, "Si238": 1.34, "Si258": 1.37, "O158": -0.74}, "localised orbitals over the valence edge of GaN": [{"eV": -0.39, "spin": "both", "filling": 1.0, "largest_shares": {"Si238": 0.21, "Si258": 0.18, "O240": 0.11, "O154": 0.09}}]}}, "ends_in_HSE06": {"start": [{"atom": "H276", "bonds_angstrom": {"Si238": 1.45}}, {"atom": "Si238", "bonds_angstrom": {"H276": 1.45, "O154": 1.587, "O198": 1.617, "O203": 1.669}, "bond_angles_degrees": [94.4, 100.2, 112.0, 112.9, 116.0, 119.9]}, {"atom": "Si258", "bonds_angstrom": {"O217": 1.582, "O158": 1.597, "O240": 1.612, "O162": 1.803}, "bond_angles_degrees": [101.5, 103.0, 110.6, 110.9, 114.0, 117.0]}, {"atom": "O158", "bonds_angstrom": {"Si258": 1.597, "Ga143": 1.814}, "bond_angles_degrees": [132.3]}], "end": [{"atom": "H276", "bonds_angstrom": {"O158": 1.043}}, {"atom": "Si238", "bonds_angstrom": {"O198": 1.58, "O154": 1.617, "O203": 1.71, "Si258": 2.404}, "bond_angles_degrees": [94.2, 101.2, 104.5, 106.5, 111.5, 132.0]}, {"atom": "Si258", "bonds_angstrom": {"O217": 1.6, "O240": 1.604, "O158": 1.69, "Si238": 2.404}, "bond_angles_degrees": [93.8, 101.3, 105.1, 105.5, 117.5, 134.1]}, {"atom": "O158", "bonds_angstrom": {"H276": 1.043, "Si258": 1.69, "Ga143": 1.982}, "bond_angles_degrees": [107.3, 110.8, 134.5]}]}, "near_atoms_in_HSE06_angstrom": {"start": {"H276": [-1.27, 0.19, 1.0], "O158": [0.93, 0.36, -0.46], "Si258": [1.92, 0.75, 0.72], "Si238": [-1.45, -1.25, 0.89], "O154": [-1.21, -1.79, -0.58], "Ga143": [0.93, 0.74, -2.24], "O240": [1.72, -0.01, 2.13], "O217": [1.77, 2.28, 1.12], "N125": [-0.86, 0.31, -2.85], "O203": [-0.47, -2.28, 1.75], "Ga139": [-1.25, -1.53, -2.37], "O198": [-2.81, -1.74, 1.61], "O157": [1.8, -2.73, -0.36], "O151": [-2.65, 1.99, -0.34], "Al235": [0.48, -3.28, 0.59], "O183": [-0.88, 0.62, 3.31], "Ga142": [1.83, -2.32, -2.15], "N129": [2.28, -0.54, -2.85], "O162": [3.53, 0.46, -0.05], "O182": [-1.34, 3.28, 1.89], "Al189": [1.72, 3.78, 0.29], "Al232": [-1.0, 2.36, 3.24], "Al234": [1.19, 0.65, 3.67], "H165": [-3.97, -1.01, -0.72], "O244": [4.3, -1.34, 1.6], "Si272": [4.64, 0.15, 1.18], "Al246": [-1.69, -2.99, 3.07], "Al170": [-4.52, -1.39, 1.72], "O214": [4.41, 1.26, 2.27], "O156": [1.96, 5.74, -0.36], "Al223": [3.59, -0.02, 5.9], "O233": [5.13, 1.9, 6.95]}, "top, those over 0.1 Å from the start": {"H276": [0.0, 0.0, 0.0], "O158": [1.07, 0.36, -0.47], "Si258": [1.04, 0.77, 1.12], "Si238": [-1.2, -1.0, 0.91], "O154": [-0.99, -1.74, -0.53], "Ga143": [1.02, 0.75, -2.33], "O240": [1.55, 0.04, 2.42], "O217": [1.28, 2.31, 1.26], "O203": [-0.62, -2.31, 1.8], "O198": [-2.72, -0.79, 1.27], "O183": [-1.0, 0.65, 3.36], "O162": [3.98, 0.47, -0.48], "Al234": [1.16, 0.74, 3.99], "H165": [-4.15, -1.12, -0.74], "O244": [4.21, -1.25, 1.47], "Si272": [4.62, 0.21, 0.96], "Al246": [-1.61, -3.1, 3.2], "Al170": [-4.38, -1.17, 1.61], "O214": [4.23, 1.29, 2.07], "Al223": [3.74, 0.14, 5.98], "O233": [4.93, 1.76, 6.82]}, "end, those over 0.1 Å from the start": {"H276": [1.54, -0.94, -0.37], "O158": [1.34, 0.09, -0.39], "Si258": [0.71, 0.51, 1.12], "Si238": [-1.18, -0.95, 0.92], "O154": [-1.01, -1.64, -0.53], "Ga143": [1.02, 0.7, -2.25], "O240": [1.51, 0.01, 2.42], "O217": [0.9, 2.1, 1.1], "O203": [-0.64, -2.33, 1.77], "O198": [-2.71, -0.77, 1.3], "O157": [1.67, -2.42, -0.37], "O183": [-1.01, 0.7, 3.38], "O162": [4.07, 0.48, -0.51], "O182": [-1.41, 3.45, 1.98], "Al189": [1.56, 3.55, 0.42], "Al234": [1.16, 0.75, 3.95], "H165": [-4.17, -1.11, -0.73], "O244": [4.19, -1.26, 1.45], "Si272": [4.62, 0.2, 0.96], "Al246": [-1.6, -3.07, 3.19], "Al170": [-4.36, -1.16, 1.62], "O214": [4.21, 1.29, 2.06], "O156": [1.99, 6.0, -0.4], "Al223": [3.74, 0.16, 5.98], "O233": [4.92, 1.78, 6.82]}}, "other_routes_in_r²SCAN": ["Its top lies 0.06 eV over the given one's, and in it O162–Si258 also breaks and Si258–H276 doesn't change as named."], "run_times": ["r²SCAN relaxation in our DFT code (275 atoms): 123 s on 16 vCPUs (AMD EPYC).", "r²SCAN single point with a search for lower states in our DFT code (275 atoms): 134 s on 16 vCPUs (AMD EPYC).", "sketches of the reaction's routes from a model of springs: 5 s on 2 vCPUs (AMD EPYC).", "searches for saddles and their ends with a learned potential, and not DFT (275 atoms): 36 s on one shared H100.", "r²SCAN single point in our DFT code, 5 runs (275 atoms): 73 to 109 s each on 16 vCPUs (AMD EPYC, Intel Xeon, Intel Xeon 6975P-C, Intel Xeon Platinum 8488C).", "r²SCAN relaxation of a reaction's end in our DFT code, 6 runs (275 atoms): 132 to 748 s each on 16 vCPUs (AMD EPYC, Intel Xeon, Intel Xeon 6975P-C).", "search of the reaction's routes with the learned potential PET-MAD (275 atoms): 1,337 s on 16 vCPUs (AMD EPYC).", "r²SCAN relaxation of a reaction's end in our DFT code, 4 runs (275 atoms): 12 to 14 s each on one H100.", "r²SCAN elastic band in our DFT code, 2 runs (275 atoms): 49 to 54 s each on one H100.", "r²SCAN single point with a search for lower states in our DFT code, 3 runs (275 atoms): 13 s each on one H100.", "HSE06 relaxation in our DFT code (275 atoms): 426 s on 16 vCPUs (AMD EPYC).", "HSE06 single point with a search for lower states in our DFT code (275 atoms): 43 s on one H200.", "HSE06 relaxation of a reaction's end in our DFT code, 2 runs (275 atoms): 16 to 17 s each on one H100.", "HSE06 elastic band in our DFT code (275 atoms): 115 s on one H100.", "HSE06 single point with a search for lower states in our DFT code, 3 runs (275 atoms): 38 to 39 s each on one H100.", "HISS single point with a search for lower states in our DFT code, 4 runs (275 atoms): 53 to 75 s each on one H100.", "r²SCAN displacements of hydrogen in our DFT code, 3 runs (275 atoms): 336 to 560 s each on 16 vCPUs (AMD EPYC 9755, Intel Xeon Platinum 8375C)."]}